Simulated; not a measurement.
{"formula": "TlH2I", "space_group": "Pmmn", "property": "effective masses", "method": {"name": "r²SCAN+rVV10 without spin–orbit coupling or phonons, as the bare bands' conductivity masses, averaged over each edge's carriers at 300 K", "program": "The DFT code and BoltzTraP2 26.3.1", "known_error": "Without spin–orbit coupling, masses in compounds of Tl, Pb, Bi, Po or At can be far off, and in our tests on two lead chalcogenides were about four times the measured ones or more."}, "notes": ["The layers lie in the ab plane.", "A carrier's mass is the harmonic mean over directions.", "The distance to the next band is the least at one k-point, among the states within 0.1 eV of the edge.", "Spin–orbit coupling on its heavy atoms can change the masses markedly.", "Coordinates of k are in the reciprocal axes of the conventional cell.", "The remaining notes are on the crystal's structure and ground state.", "Without spin–orbit coupling, the gap in r²SCAN+rVV10 of a halide of Tl or Pb is typically about 10% too narrow.", "With spin–orbit coupling a gap in r²SCAN+rVV10 is usually too narrow, so it needn't be nearer the real one than the gap without."], "values": {"electron_mass_mₑ": 0.43, "electron_masses_by_direction_mₑ": {"along b": 0.27, "along a": 0.35, "along c": 3.5}, "electron_mass_within_layers_mₑ": 0.3, "electron_density_of_states_mass_mₑ": 1.3, "effective_density_of_conduction_states_at_300_K_per_cm3": 3.5e+19, "conduction_bottom_at": "near k = (0.45, 0, 0)", "distance_to_the_next_conduction_band_eV": 0.0, "hole_mass_mₑ": 0.58, "hole_masses_by_direction_mₑ": {"along a": 0.34, "along b": 0.46, "along c": 42}, "hole_mass_within_layers_mₑ": 0.39, "hole_density_of_states_mass_mₑ": 3.0, "effective_density_of_valence_states_at_300_K_per_cm3": 1.3e+20, "valence_top_at": "near k = (0, 0.45, 0.39)", "distance_to_the_next_valence_band_eV": 0.0}, "structure": {"origin_choice": 2, "cell": {"a": 4.874, "b": 4.888, "c": 8.348}, "sites": [["Tl", "2a", 0.25, 0.25, 0.2181], ["H", "4f", 0.6733, 0.25, 0.5105], ["I", "2a", 0.25, 0.25, 0.8268]], "relaxed_in": "r²SCAN+rVV10", "starting_structure": "a calculated one from the Alexandria database"}, "ground_state": {"method": "r²SCAN+rVV10", "program": "dft", "energy_above_hull_meV_per_atom": 29, "magnetic_order": "none"}, "run_times": {"this_property": ["r²SCAN+rVV10 single point with band energies, 2 runs (8 atoms, 48 k-points): 12 s (bands at 1 k-point) and 22 s (bands at 60 k-points) on 4 vCPUs (Intel Xeon).", "r²SCAN+rVV10 single point with band energies, 5 runs (8 atoms, 48 k-points): from 5 s (bands at 259 k-points) to 9 s (bands at 251 k-points) on 16 vCPUs, summing to 34 s.", "BoltzTraP2, band interpolation and Boltzmann transport (8 atoms, 4 bands, 786 irreducible k-points): 26 s on 4 vCPUs (AMD EPYC).", "Together these used 13 vCPU-minutes."]}}